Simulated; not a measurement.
{"material": "amorphous TiO₂ on monolayer WSe₂", "family": "amorphous insulators on monolayer channels", "design": {"channel": "WSe2", "host": "Ti", "guest": null, "share": 0.5, "nitrogen": 0}, "what": "one periodic stack of amorphous TiO₂ and monolayer WSe₂, with two interfaces", "formula": "Ti41W12H8O86Se24", "method": "A stack is periodic, with one perfect trigonal prismatic sheet of 12 formula units between the two faces of a film of the insulator. The film was melted and quenched alone by the learned potential PET-MAD, with every mass set to 25 u, and four hydrogens on each face, which extra anions balance (two H₂O in an oxide). Restraints kept it within 21 Å, the anions apart, and each hydrogen on an anion near its face. That potential, with D3's dispersion, laid the sheet on the film and set the stack's height. Then r²SCAN+rVV10 relaxed its atoms for up to about eight steps at Γ, and r²SCAN at one other k-point lined up the sheet and the film's middle by the potentials at their atoms. The insulator's edges are medians over 6 cells of the glass alone, which PET-MAD quenched and r²SCAN relaxed. They are from PBE0 with 1/ε∞ of exact exchange, in one snapshot of PET-MAD's zero-point and 300 K vibrations. The sheet is cut from the 2H crystal, as r²SCAN+rVV10 relaxes that. Its edges are the free sheet's in HSE06, each moved as spin–orbit coupling moves r²SCAN's. The code is our DFT code, but for the crystal, the spin–orbit shifts and the glass's ε∞, which are VASP's.", "check_against_measurements": {"summary": "This method failed its check, against 20 barriers for holes by photoemission on MoS₂ and WS₂ of one or more layers. A change of insulator was 1.31 eV off (root mean square), where 0.5 was allowed and predicting no change gives 1.28. The values were 1.0 eV off, and the worst, one each of TiO₂ and ZnO, 2.5 eV. Three changes of channel on silica were 0.95 eV off, against 0.57. Six conduction edges by internal photoemission were from 0.4 eV too low to 1.4 eV too high. These figures are from before hydrogen was tethered to the anions in the melt. The channel's gap, which the barrier for electrons subtracts, is unchecked, as are the density, the permittivity and the bonds.", "properties": {}}, "caveats": ["The barriers rest on the dipoles of the film's faces, which the potential and the assumed amount of hydrogen set, and the standard errors leave that out. The potential feels no long-range field, and nothing keeps a film unpolarised. So a stack's barriers are for the film's middle, between faces whose own can differ by 2 eV. An insulator that is grown on a sheet may meet it quite differently, and its screening of the sheet's gap isn't included.", "A stack has a gap if r²SCAN gives it over 0.3 eV at its one k-point. The others are averaged in, and the mean is unsound if they are the majority.", "By our own rule, a cell is partly crystallised if its cations' strongest Bragg peak is over half a perfect crystal's. Glassy ones have 0.15 to 0.4 of it, and some lie between.", "The hybrid's gaps of these glasses can miss those of real films by about 2 eV either way. Silica's is 9.9 eV against a measured 8.9 (Afanas'ev and Stesmans, 2000).", "The quick quench leaves defects in some films, such as molecules of water, or silicon with under four anions."], "this_stack": {"electron_barrier_ev": -0.342, "hole_barrier_ev": 3.241, "r2scan_gap_at_one_k_point_ev": 1.062}, "mean_of_all_stacks": {"electron_barrier_ev": -0.404, "hole_barrier_ev": 3.302, "percent_with_a_gap": 100.0}, "partly_crystallised": false, "strongest_bragg_peak_of_the_cations": 0.223, "closest_pair_across_without_hydrogen": {"atoms": "Se–O", "angstrom": 2.88}, "hydrogens_on_no_anion": 0, "oxygens_with_two_or_more_hydrogens": 2, "quench_ps": 14.7, "structure_from_learned_potential": {"lattice_angstrom": [[11.424, 0.0, 0.0], [-5.712, 9.894, 0.0], [0.0, 0.0, 21.507]], "sites_fractional": [["W", 0.1791, 0.6721, 0.0803], ["Se", 0.845, 0.3356, 0.0035], ["Se", 0.8456, 0.3388, 0.1579], ["W", 0.3451, 0.0041, 0.0787], ["Se", 0.0119, 0.67, 0.0022], ["Se", 0.0092, 0.6721, 0.1553], ["W", 0.1789, 0.1712, 0.0785], ["Se", 0.844, 0.8383, 0.0015], ["Se", 0.8464, 0.8373, 0.1562], ["W", 0.3461, 0.5044, 0.0798], ["Se", 0.0115, 0.1719, 0.0022], ["Se", 0.0136, 0.1716, 0.1569], ["W", 0.5115, 0.8369, 0.0803], ["Se", 0.1793, 0.5058, 0.0041], ["Se", 0.1797, 0.5053, 0.1572], ["W", 0.5115, 0.3375, 0.0791], ["Se", 0.1793, 0.0049, 0.0007], ["Se", 0.1778, 0.0036, 0.155], ["W", 0.6779, 0.6705, 0.0792], ["Se", 0.3456, 0.3387, 0.0014], ["Se", 0.3449, 0.3366, 0.1565], ["W", 0.8461, 0.005, 0.0801], ["Se", 0.5113, 0.671, 0.0023], ["Se", 0.5125, 0.6702, 0.1568], ["W", 0.6785, 0.171, 0.081], ["Se", 0.3457, 0.8367, 0.002], ["Se", 0.3451, 0.8389, 0.1568], ["W", 0.8436, 0.5029, 0.0793], ["Se", 0.5133, 0.1711, 0.0023], ["Se", 0.5099, 0.1706, 0.1569], ["W", 0.0117, 0.8388, 0.0779], ["Se", 0.6788, 0.504, 0.0021], ["Se", 0.6776, 0.5037, 0.1565], ["W", 0.0122, 0.3379, 0.0804], ["Se", 0.679, 0.0044, 0.0041], ["Se", 0.6785, 0.0036, 0.1577], ["Ti", 0.0173, 0.6206, 0.4676], ["Ti", 0.6998, 0.4824, 0.3603], ["O", 0.3328, 0.12, 0.7064], ["Ti", 0.7519, 0.4672, 0.8308], ["O", 0.3704, 0.8437, 0.5953], ["O", 0.5259, 0.152, 0.3228], ["Ti", 0.5717, 0.8269, 0.7857], ["Ti", 0.2357, 0.4601, 0.6636], ["O", 0.2863, 0.8702, 0.3199], ["O", 0.8084, 0.0659, 0.4639], ["Ti", 0.9349, 0.6075, 0.6361], ["O", 0.0314, 0.7798, 0.5037], ["Ti", 0.1586, 0.9467, 0.6847], ["O", 0.8173, 0.2359, 0.3678], ["O", 0.022, 0.5744, 0.5626], ["O", 0.5311, 0.5044, 0.5344], ["Ti", 0.4171, 0.8479, 0.467], ["O", 0.403, 0.7793, 0.3932], ["O", 0.3407, 0.5627, 0.5908], ["O", 0.3899, 0.2156, 0.4107], ["O", 0.6304, 0.5401, 0.4292], ["O", 0.9136, 0.0452, 0.3052], ["Ti", 0.722, 0.1782, 0.7887], ["O", 0.448, 0.3211, 0.7714], ["O", 0.5625, 0.4117, 0.3077], ["O", 0.622, 0.2675, 0.8209], ["O", 0.8784, 0.4893, 0.8863], ["O", 0.0349, 0.4603, 0.4656], ["Ti", 0.383, 0.3056, 0.6865], ["O", 0.5501, 0.2633, 0.523], ["O", 0.7991, 0.2017, 0.7041], ["O", 0.9303, 0.1079, 0.6], ["O", 0.5398, 0.3412, 0.6381], ["O", 0.5059, 0.5017, 0.6956], ["O", 0.8475, 0.391, 0.7794], ["O", 0.3652, 0.4848, 0.8331], ["Ti", 0.0071, 0.903, 0.4597], ["O", 0.5359, 0.8653, 0.6837], ["O", 0.0553, 0.2389, 0.3965], ["O", 0.6214, 0.6994, 0.7739], ["Ti", 0.8742, 0.1203, 0.3827], ["O", 0.6957, 0.809, 0.2849], ["O", 0.6006, 0.7334, 0.3991], ["O", 0.0681, 0.6865, 0.384], ["O", 0.1071, 0.1856, 0.8335], ["Ti", 0.1864, 0.3631, 0.8129], ["O", 0.3032, 0.3406, 0.3184], ["O", 0.8102, 0.6553, 0.3246], ["Ti", 0.8569, 0.839, 0.3149], ["Ti", 0.6306, 0.5462, 0.6277], ["O", 0.2854, 0.2301, 0.5191], ["O", 0.6033, 0.6918, 0.6129], ["Ti", 0.82, 0.9855, 0.5327], ["O", 0.3304, 0.4811, 0.4586], ["O", 0.2734, 0.3236, 0.6182], ["O", 0.0289, 0.8748, 0.7382], ["O", 0.8619, 0.1935, 0.8365], ["O", 0.0556, 0.3917, 0.637], ["Ti", 0.1128, 0.1625, 0.5765], ["Ti", 0.6658, 0.2892, 0.5992], ["O", 0.074, 0.4102, 0.7633], ["Ti", 0.9291, 0.0821, 0.8048], ["O", 0.847, 0.4621, 0.3203], ["Ti", 0.6069, 0.6799, 0.475], ["Ti", 0.5112, 0.7744, 0.6019], ["Ti", 0.238, 0.712, 0.7531], ["O", 0.1314, 0.0572, 0.6304], ["O", 0.0158, 0.0301, 0.5125], ["O", 0.2529, 0.3543, 0.7268], ["Ti", 0.2091, 0.8233, 0.5601], ["O", 0.2783, 0.8728, 0.7093], ["O", 0.8441, 0.5414, 0.4538], ["Ti", 0.3392, 0.4301, 0.5368], ["O", 0.565, 0.117, 0.6227], ["O", 0.1629, 0.9766, 0.4163], ["O", 0.493, 0.0336, 0.449], ["O", 0.5915, 0.0545, 0.866], ["Ti", 0.4598, 0.9703, 0.673], ["O", 0.8144, 0.2911, 0.5512], ["Ti", 0.1524, 0.4097, 0.4298], ["Ti", 0.9858, 0.6499, 0.3102], ["O", 0.7724, 0.8057, 0.5039], ["Ti", 0.5665, 0.8161, 0.3348], ["Ti", 0.0098, 0.4711, 0.8382], ["O", 0.718, 0.9988, 0.7676], ["O", 0.1215, 0.6464, 0.8185], ["O", 0.8693, 0.8999, 0.8195], ["O", 0.5311, 0.0728, 0.7464], ["O", 0.1141, 0.4189, 0.8775], ["O", 0.1996, 0.5205, 0.3634], ["O", 0.0278, 0.8415, 0.2904], ["O", 0.7402, 0.4976, 0.5662], ["Ti", 0.6628, 0.4399, 0.4888], ["O", 0.0882, 0.8018, 0.6247], ["Ti", 0.5124, 0.5098, 0.7939], ["O", 0.3201, 0.0689, 0.844], ["Ti", 0.6199, 0.1444, 0.3854], ["O", 0.8949, 0.8929, 0.3938], ["O", 0.2375, 0.7476, 0.4871], ["O", 0.7998, 0.8713, 0.6892], ["Ti", 0.9332, 0.3834, 0.704], ["Ti", 0.445, 0.1597, 0.7852], ["O", 0.1116, 0.6284, 0.2712], ["O", 0.3968, 0.7847, 0.7953], ["O", 0.0304, 0.5931, 0.6974], ["O", 0.4124, 0.7204, 0.2827], ["Ti", 0.2647, 0.6906, 0.3248], ["O", 0.2864, 0.9959, 0.5384], ["O", 0.8148, 0.4121, 0.6528], ["Ti", 0.1915, 0.9481, 0.3328], ["O", 0.7988, 0.6449, 0.6635], ["O", 0.6096, 0.4929, 0.8553], ["O", 0.6589, 0.3279, 0.4122], ["O", 0.2722, 0.1072, 0.292], ["O", 0.6514, 0.9945, 0.3562], ["Ti", 0.8086, 0.0257, 0.6765], ["O", 0.6103, 0.8412, 0.8713], ["O", 0.9666, 0.1144, 0.7243], ["O", 0.1181, 0.3287, 0.5276], ["O", 0.2892, 0.617, 0.7023], ["Ti", 0.3765, 0.1504, 0.4903], ["Ti", 0.4226, 0.2407, 0.33], ["O", 0.6854, 0.9458, 0.5898], ["Ti", 0.8396, 0.7816, 0.7552], ["Ti", 0.9932, 0.3929, 0.5515], ["O", 0.8182, 0.6217, 0.7845], ["O", 0.51, 0.7701, 0.5092], ["H", 0.3311, 0.433, 0.3294], ["H", 0.2088, 0.2865, 0.3304], ["H", 0.8794, 0.0625, 0.2674], ["H", 0.8574, 0.3857, 0.3354], ["H", 0.2449, 0.0848, 0.8493], ["H", 0.6047, 0.9792, 0.8807], ["H", 0.6958, 0.8434, 0.8761], ["H", 0.5897, 0.1064, 0.901]]}, "structure_after_r2scan": {"lattice_angstrom": [[11.424, 0.0, 0.0], [-5.712, 9.894, 0.0], [0.0, 0.0, 21.507]], "sites_fractional": [["W", 0.1876, 0.6697, 0.0827], ["Se", 0.8542, 0.3338, 0.0045], ["Se", 0.8544, 0.3367, 0.1604], ["W", 0.3536, 0.0018, 0.0809], ["Se", 0.0211, 0.6685, 0.0039], ["Se", 0.0166, 0.6695, 0.1574], ["W", 0.1879, 0.1691, 0.081], ["Se", 0.8527, 0.8368, 0.0037], ["Se", 0.8555, 0.8357, 0.1592], ["W", 0.3546, 0.5019, 0.0822], ["Se", 0.0201, 0.1699, 0.0042], ["Se", 0.0229, 0.1704, 0.1596], ["W", 0.5198, 0.8343, 0.0828], ["Se", 0.1884, 0.5038, 0.0056], ["Se", 0.1887, 0.5029, 0.1602], ["W", 0.5206, 0.3362, 0.0811], ["Se", 0.1877, 0.0029, 0.0027], ["Se", 0.187, 0.0018, 0.158], ["W", 0.6872, 0.6688, 0.0817], ["Se", 0.3541, 0.3365, 0.0032], ["Se", 0.3544, 0.3345, 0.1592], ["W", 0.8546, 0.0031, 0.0827], ["Se", 0.5199, 0.6684, 0.0043], ["Se", 0.5213, 0.6674, 0.1598], ["W", 0.6879, 0.1696, 0.0829], ["Se", 0.3541, 0.8342, 0.004], ["Se", 0.3534, 0.8372, 0.1598], ["W", 0.8525, 0.5008, 0.081], ["Se", 0.5219, 0.1692, 0.0041], ["Se", 0.5191, 0.1692, 0.1592], ["W", 0.0204, 0.8369, 0.0803], ["Se", 0.6876, 0.5028, 0.0036], ["Se", 0.6869, 0.5016, 0.1591], ["W", 0.0211, 0.3365, 0.0825], ["Se", 0.6875, 0.0024, 0.0063], ["Se", 0.6869, 0.0023, 0.1607], ["Ti", 0.0143, 0.6215, 0.4658], ["Ti", 0.6949, 0.4834, 0.3575], ["O", 0.3257, 0.121, 0.707], ["Ti", 0.7454, 0.4658, 0.8308], ["O", 0.369, 0.8398, 0.5969], ["O", 0.5195, 0.1538, 0.3221], ["Ti", 0.5737, 0.8294, 0.7916], ["Ti", 0.2298, 0.4612, 0.663], ["O", 0.2905, 0.873, 0.3212], ["O", 0.805, 0.062, 0.4608], ["Ti", 0.9277, 0.6052, 0.6334], ["O", 0.0327, 0.781, 0.5052], ["Ti", 0.155, 0.9455, 0.6838], ["O", 0.8152, 0.2423, 0.3668], ["O", 0.0166, 0.5717, 0.5608], ["O", 0.5268, 0.5029, 0.5334], ["Ti", 0.4167, 0.8497, 0.4652], ["O", 0.4053, 0.78, 0.3923], ["O", 0.3356, 0.5584, 0.5902], ["O", 0.3962, 0.2332, 0.4109], ["O", 0.6272, 0.5415, 0.4273], ["O", 0.9141, 0.0453, 0.3087], ["Ti", 0.7193, 0.1792, 0.7892], ["O", 0.4449, 0.3217, 0.7707], ["O", 0.5567, 0.4125, 0.3062], ["O", 0.6166, 0.2665, 0.8215], ["O", 0.8738, 0.4888, 0.885], ["O", 0.0337, 0.4629, 0.464], ["Ti", 0.3806, 0.3065, 0.6856], ["O", 0.5445, 0.2609, 0.5203], ["O", 0.7925, 0.2002, 0.7038], ["O", 0.925, 0.1081, 0.5988], ["O", 0.5333, 0.3394, 0.636], ["O", 0.5059, 0.5019, 0.6952], ["O", 0.8405, 0.3911, 0.778], ["O", 0.3619, 0.4897, 0.8313], ["Ti", 0.0227, 0.9103, 0.4607], ["O", 0.5445, 0.8747, 0.6824], ["O", 0.0531, 0.2426, 0.3959], ["O", 0.6178, 0.7012, 0.7736], ["Ti", 0.871, 0.1264, 0.3809], ["O", 0.7007, 0.813, 0.285], ["O", 0.6096, 0.7459, 0.3994], ["O", 0.0626, 0.7004, 0.3838], ["O", 0.105, 0.1881, 0.8304], ["Ti", 0.1826, 0.3659, 0.8119], ["O", 0.2942, 0.3383, 0.3149], ["O", 0.8068, 0.6558, 0.3216], ["Ti", 0.863, 0.8388, 0.3126], ["Ti", 0.6256, 0.5448, 0.6257], ["O", 0.2807, 0.2269, 0.519], ["O", 0.5974, 0.6898, 0.6119], ["Ti", 0.8189, 0.9848, 0.5303], ["O", 0.3298, 0.482, 0.4582], ["O", 0.2653, 0.3202, 0.6179], ["O", 0.0252, 0.8722, 0.7369], ["O", 0.8635, 0.1998, 0.8337], ["O", 0.0501, 0.3914, 0.6356], ["Ti", 0.1061, 0.1617, 0.5771], ["Ti", 0.6602, 0.2872, 0.5957], ["O", 0.0681, 0.409, 0.7613], ["Ti", 0.9264, 0.0823, 0.8031], ["O", 0.8442, 0.4639, 0.3192], ["Ti", 0.6054, 0.6817, 0.4738], ["Ti", 0.5119, 0.7794, 0.601], ["Ti", 0.2399, 0.717, 0.7539], ["O", 0.1241, 0.0529, 0.6291], ["O", 0.0128, 0.0325, 0.5113], ["O", 0.2527, 0.3598, 0.7257], ["Ti", 0.2096, 0.8223, 0.5608], ["O", 0.2769, 0.8751, 0.7084], ["O", 0.8415, 0.5434, 0.4546], ["Ti", 0.3351, 0.4273, 0.5362], ["O", 0.5599, 0.1158, 0.6216], ["O", 0.1892, 0.9892, 0.4247], ["O", 0.4894, 0.0353, 0.4466], ["O", 0.5964, 0.0563, 0.8663], ["Ti", 0.4597, 0.9719, 0.6735], ["O", 0.81, 0.2886, 0.5483], ["Ti", 0.1521, 0.4119, 0.4291], ["Ti", 0.9849, 0.6494, 0.3075], ["O", 0.7682, 0.8049, 0.5051], ["Ti", 0.5722, 0.8215, 0.3325], ["Ti", 0.0044, 0.4712, 0.8369], ["O", 0.7163, 0.9996, 0.7688], ["O", 0.1166, 0.6463, 0.8159], ["O", 0.866, 0.8987, 0.8176], ["O", 0.5268, 0.0742, 0.7462], ["O", 0.1097, 0.4208, 0.876], ["O", 0.2022, 0.525, 0.3637], ["O", 0.0306, 0.8389, 0.2875], ["O", 0.7344, 0.4954, 0.5644], ["Ti", 0.6564, 0.4381, 0.4865], ["O", 0.0857, 0.7993, 0.6241], ["Ti", 0.5086, 0.5107, 0.7933], ["O", 0.32, 0.0628, 0.8445], ["Ti", 0.616, 0.1471, 0.3835], ["O", 0.9159, 0.8841, 0.3929], ["O", 0.2376, 0.7497, 0.4862], ["O", 0.7947, 0.8709, 0.6877], ["Ti", 0.926, 0.3837, 0.7032], ["Ti", 0.44, 0.1596, 0.7852], ["O", 0.1143, 0.6279, 0.274], ["O", 0.3979, 0.7889, 0.7954], ["O", 0.0187, 0.5877, 0.6955], ["O", 0.4183, 0.7209, 0.2821], ["Ti", 0.2712, 0.6936, 0.3235], ["O", 0.2887, 0.9957, 0.5417], ["O", 0.8069, 0.4087, 0.65], ["Ti", 0.1866, 0.9388, 0.338], ["O", 0.7942, 0.6444, 0.6615], ["O", 0.6039, 0.4927, 0.8552], ["O", 0.6593, 0.332, 0.4106], ["O", 0.2593, 0.0988, 0.2996], ["O", 0.651, 0.0003, 0.354], ["Ti", 0.7972, 0.0222, 0.6756], ["O", 0.6121, 0.8409, 0.8757], ["O", 0.9599, 0.1146, 0.7228], ["O", 0.115, 0.3289, 0.5261], ["O", 0.2838, 0.6204, 0.7008], ["Ti", 0.3662, 0.1453, 0.4869], ["Ti", 0.415, 0.2413, 0.3294], ["O", 0.6834, 0.9473, 0.5878], ["Ti", 0.8359, 0.7812, 0.7542], ["Ti", 0.9892, 0.3915, 0.5496], ["O", 0.8099, 0.6193, 0.7829], ["O", 0.5078, 0.7719, 0.5084], ["H", 0.3211, 0.4322, 0.322], ["H", 0.1991, 0.2848, 0.326], ["H", 0.886, 0.0647, 0.2694], ["H", 0.8532, 0.3861, 0.334], ["H", 0.2455, 0.0746, 0.8577], ["H", 0.6119, 0.9869, 0.8859], ["H", 0.6918, 0.8341, 0.8846], ["H", 0.5733, 0.1024, 0.8976]]}, "definitions": "The barrier for holes is the channel's valence edge less the insulator's, and that for electrons is the insulator's conduction edge less the channel's. By our own rule, the glass's valence edge passes over one filled level for every 20 anions, which in oxides usually puts it 0.2 to 0.7 eV under the highest, and with nitrogen can put it further. Its conduction edge passes over up to as many empty levels that are spread over fewer than ten atoms.", "run_times": ["r²SCAN and HSE06 on the channel in our DFT code, 2 runs (3 to 12 atoms): 24 to 45 s each on 16 vCPUs (AMD EPYC, Intel Xeon).", "melt, quench and vibrations of the glass with PET-MAD, 6 runs (105 atoms): 1,273 to 3,228 s each on 4 vCPUs (AMD EPYC, Intel Xeon).", "r²SCAN relaxation of the glass in our DFT code, 6 runs (105 atoms): 143 to 1,404 s each on 16 vCPUs (AMD EPYC, Intel Xeon).", "levels of the glass in our DFT code, once with HSE06 and twice with dielectric-dependent PBE0, 6 runs (105 atoms): 282 to 732 s each on 16 vCPUs (AMD EPYC).", "melt and quench of the film with PET-MAD, 16 runs (135 atoms): 877 to 2,241 s each on 4 vCPUs (AMD EPYC, Intel Xeon).", "relaxation of the sheet on the film with PET-MAD and D3, 16 runs (171 atoms): 391 to 597 s each on 4 vCPUs (AMD EPYC, Intel Xeon).", "r²SCAN+rVV10 relaxation of the stack in our DFT code, 16 runs (171 atoms): 78 to 307 s each on 16 vCPUs (AMD EPYC, Intel Xeon)."]}